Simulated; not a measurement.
{"formula": "Fe2As", "space_group": "P4/nmm", "property": "sound speeds, the Debye temperature, and rough estimates of the thermal conductivity", "method": {"name": "Christoffel's equation for sound, starting from the crystal as relaxed in PBE", "program": "dft", "run_in": "PBE", "by_quantity": ["Debye temperature, longitudinal speed of sound, transverse speed of sound: PBE, from the elastic constants"], "in_general": "The elastic constants, from strained cells in the ground state's own method, give the speeds and the Debye temperature. Cahill's model gives the conductivity of a glass, and Slack's formula a rough one for the crystal, with no scattering calculated and the anharmonicity guessed from Poisson's ratio. In our test on 51 measured crystals, with r²SCAN's elastic constants, Slack's was typically off by a factor of 2.6, either way. The ground state's own program gives the stresses. Our own scripts fit the elastic constants to them, and apply the published formulas."}, "structure": {"origin_choice": 2, "cell": {"a": 3.626, "c": 5.846}, "sites": [["Fe", "2a", 0.75, 0.25, 0], ["Fe", "2c", 0.25, 0.25, 0.3267], ["As", "2c", 0.25, 0.25, 0.7337]], "relaxed_in": "PBE", "starting_structure": "a measured one from the Crystallography Open Database"}, "values": {"longitudinal_sound_speed_of_a_polycrystal_in_km/s": 4.8, "shear_sound_speed_of_a_polycrystal_in_km/s": 2.04, "Debye_mean_of_the_sound_speeds_in_km/s": 2.28, "highest_sound_speed_in_any_direction_in_km/s": 5.84, "lowest_sound_speed_in_any_direction_in_km/s": 1.59, "acoustic_impedance_of_a_polycrystal_in_MRayl": 38.7, "Debye_temperature_from_the_elastic_constants_in_K": 291, "least_lattice_thermal_conductivity_at_300_K_by_Cahill's_model_in_W/(m_K)": 0.82, "lattice_thermal_conductivity_at_300_K_by_Slack's_formula_in_W/(m_K)": null}, "notes_on_the_results": {"notes": ["Sound, from the elastic constants by the DFT code's PBE: in a polycrystal 4.80 km/s lengthwise and 2.04 in shear, from a bulk modulus of 141 GPa, a shear modulus of 33.6 GPa and a density of 8.06 g/cm³. Its acoustic impedance is 38.7 MRayl.", "The three waves' speeds in km/s are 4.77, 2.29 and 1.59 along a; 5.84, 1.59 and 1.59 along c. Over all directions they range from 1.59 to 5.84.", "Debye temperature: 291 K, from a mean speed of 2.28 km/s, which is over the single crystal's directions and weights the slowest waves most.", "Cahill's model gives 0.82 W/(m K) at 300 K for the conductivity that its lattice would have as a glass, which is roughly the least that it could have.", "In PBE it is a metal, whose electrons carry and scatter heat, so Slack's estimate is left out."]}, "run_times": {"this_calculation": ["PBE relaxation in a fixed cell for the elastic constants, 5 runs (12 atoms, 2,166 k-points, spin-polarised): from 71 s (3 steps) to 5.9 min (6 steps) on 16 vCPUs (AMD EPYC), summing to 16 min."]}}